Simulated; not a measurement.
{"formula": "CdSc2Se4", "space_group": "Fd-3m", "property": "point defect", "of": {"defect": "Se vacancy"}, "method": {"name": "r²SCAN+rVV10 supercell at one k-point, searched from several starting structures in PBEsol, corrected for its size, and set against HSE06's band edges", "program": "VASP 6.6.1, with our DFT code for the band edges and the permittivity, and pydefect 0.10.1 for the correction", "known_error": "Seven anion vacancies' levels were 0.6 eV from measured ones on average; formation energies were 0.5 eV off for Schottky and Frenkel pairs, nearly all in halides, and a like calculation of neutral oxygen vacancies was 0.8 eV off."}, "notes": ["Charges from +2 to 0 were calculated, in a supercell of 56 atoms whose images lie 11.2 Å apart. There, at one mean-value k-point, away from Γ, VASP relaxed eight defect structures with PBEsol, and then, with r²SCAN+rVV10, the best at each charge that the defect held. A relaxation stops, often at its first step in the second functional, once it is predicted to gain under 4 meV more in the first or 8 meV in the second, and that gain is counted. One that runs out of steps may have up to 50 meV left. The size correction (after Kumagai and Oba) uses a static permittivity of 15.5.", "Only the nearest neighbours are listed, so longer bonds may be left out."], "caution": "Some of these results are doubtful; see the notes after them.", "structure": {"origin_choice": 2, "cell": {"a": 11.229}, "sites": [["Cd", "8a", 0.125, 0.125, 0.125], ["Sc", "16d", 0.5, 0.5, 0.5], ["Se", "32e", 0.2596, 0.2596, 0.2596]], "relaxed_in": "r²SCAN+rVV10", "starting_structure": "a calculated one from the Materials Project"}, "values": {"host_band_gap_eV": 1.36, "stable_charges": [2, 0], "further_charges_may_be_stable": true, "transition_levels": [{"charges": "+2/0", "above_valence_band_eV": 1.0, "below_conduction_band_eV": 0.35}], "formation_energy_with_fermi_level_at_valence_band_top_eV": {"+2": -0.25, "0": 1.76}, "formation_energy_with_fermi_level_in_mid_gap_eV": 1.1, "growth_for_these_energies": {"favours_the_defect": "most", "chemical_potentials_from_elements_at_0_K_eV": {"Se": -1.47}, "in_equilibrium_with": ["elemental Cd", "solid Sc₂Se₃ from the Materials Project"]}, "opposite_growth": {"chemical_potentials_from_elements_at_0_K_eV": {"Se": 0.0}, "in_equilibrium_with": ["elemental Se"], "adds_to_formation_energy_eV": 1.47}}, "ground_state": {"method": "r²SCAN+rVV10", "program": "our DFT code", "energy_above_hull_meV_per_atom": 0, "magnetic_order": "none"}, "notes_on_the_results": {"notes": ["Aligned by the mean electrostatic potential, HSE06's valence-band top lies 0.23 eV below r²SCAN+rVV10's, and its conduction-band bottom 0.27 eV above r²SCAN+rVV10's, whose gap is 0.86 eV with the supercell's settings. Unless it is said below, a deep level stays put while those edges move, so its depth changes by that edge's shift.", "The level (+2/0) takes more than one electron at once (negative U), and there the charge +1 lies 0.29 eV higher by a hydrogen-like estimate.", "At a charge of +2, its nearest Cd (at first 2.62 Å away) moves about 0.8 Å outwards, and its 3 nearest Sc (at first 2.70 Å away) move about 0.4 Å outwards. At a charge of 0, one Cd atom nearby moves 1.5 Å towards the site, and then has 3 Se at 3.26 to 3.38 Å and 3 Sc at 3.55 to 3.64 Å.", "No run was made at a negative charge, since the search stops where PBEsol shows no level of the defect's own for more electrons, so such a state isn't ruled out.", "With the Fermi level less than 0.13 eV above the valence-band top its energy is below zero, so it would form until it had pushed the Fermi level back.", "The remaining notes are on the crystal's structure and ground state.", "At its size, the gap in r²SCAN+rVV10 is typically 20 to 40% too narrow, by our tests, and can be under half the real one."]}, "run_times": {"this_property": ["Our DFT code, r²SCAN single point, 2 runs (14 atoms): 6 s (3×3×3 k-mesh) and 10 s (5×5×5 k-mesh) on 4 vCPUs (AMD EPYC).", "Our DFT code, r²SCAN single point with band energies, 2 runs (14 atoms, 4×4×4 k-mesh): 10 s (bands at 2 k-points) and 20 s (bands at 32 k-points) on 4 vCPUs (AMD EPYC).", "Our DFT code, HSE06 single point (14 atoms, 4×4×4 k-mesh): 33 s on 16 vCPUs (AMD EPYC 9R45).", "Our DFT code, r²SCAN single point with band energies (14 atoms, 4×4×4 k-mesh, bands at 4 k-points): 5 s on 4 vCPUs (AMD EPYC 9R45).", "Our DFT code, r²SCAN DFPT Γ-point phonons, permittivity and Born charges with their ground state (14 atoms, 4×4×4 k-mesh, 6×6×6 k-mesh for the density and further k-points of its own for the field's response): 2.4 min on 4 vCPUs (Intel Xeon 6975P-C).", "pydefect, finite-size charge corrections, 6 runs: 2 to 3 s each on 4 vCPUs, summing to 16 s.", "Its runs, timed or not, include those on the perfect crystal, and any on an element, but not those behind its hull of competing phases."]}}